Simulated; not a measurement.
{"formula": "K3Na(SO4)2", "space_group": "P-3m1", "property": "surface energy and band edges", "of": {"face": "(0 0 0 1)", "termination": "half a plane of K, with O at 0.23 Å beneath it as cut"}, "method": {"name": "r²SCAN on a slab, with HSE06 for the band edges that are marked so", "program": "dft", "known_error": "In our tests on ten faces, ionisation energies were on average 0.4 eV off in HSE06 and 0.8 in r²SCAN, and up to 1.1 and 1.7 too low (MgO), and seven faces' affinities 0.3 and 0.4 eV off on average, and up to 0.9 and 1.2; the surface energy is untested."}, "notes": ["The band edges are the crystal's own, and leave out the face's states in the gap.", "The cut leaves half of one plane on each side, and a face that ends in a whole plane can have very different values.", "The cut breaks 28.8 K–O (2.60 to 3.28 Å) bonds per nm², for the two new faces together.", "The slab is bare and stoichiometric. A learned potential (PET-OMat) chose its cut and starting positions, from which r²SCAN relaxed it, with its middle held. A reconstruction may have been missed.", "The remaining notes are on the crystal's structure and ground state.", "The gap in r²SCAN is typically 20 to 30% too narrow, by our tests."], "caution": "Some of these results are doubtful; see the notes after them.", "values": {"surface_energy_J_per_m2": 0.38, "ionisation_energy_eV": 6.42, "electron_affinity_eV": 0.05, "ionisation_energy_hse06_eV": 7.29, "electron_affinity_hse06_eV": -0.17, "filled_surface_states_above_valence_top_eV": 0.13, "tensile_surface_stress_averaged_over_directions_N_per_m": 0.1, "outer_atoms_move_out_from_slab_middle_A": {"K": -0.21}}, "structure": {"cell": {"a": 5.661, "c": 7.289}, "sites": [["K", "1a", 0, 0, 0], ["K", "2d", "1/3", "2/3", 0.3257], ["Na", "1b", 0, 0, 0.5], ["S", "2d", "1/3", "2/3", 0.7682], ["O", "2d", "1/3", "2/3", 0.9689], ["O", "6i", 0.191, 0.809, 0.6961]], "relaxed_in": "r²SCAN", "starting_structure": "a measured one from the Crystallography Open Database", "slab": {"atoms": 84, "thickness_A": 21.9, "surface_cell": {"a": 5.66, "b": 9.8, "gamma": 90.0}}}, "ground_state": {"method": "r²SCAN", "program": "dft", "energy_above_hull_meV_per_atom": 0, "magnetic_order": "none"}, "notes_on_the_results": {"notes": ["The slab's lowest empty level lies 0.6 eV below the crystal's conduction band. It isn't counted as a state of the face, since it is bound by under 0.7 eV, if at all, and so probably spreads into the vacuum.", "The gap is wider than any in our tests, so the band edges may be off by more than in those.", "Another cut of this face gives 0.48 J/m²."]}, "run_times": {"this_property": ["The learned potential PET-OMat, first guess at the structure, which DFT may not use (14 atoms): 12 s on 4 vCPUs (AMD EPYC).", "The learned potential PET-OMat, screening and relaxations of candidate slabs, 3 runs (at most 128 atoms): from 3.2 min (1 face) to 14 min (12 faces) on 16 vCPUs (AMD EPYC), summing to 23 min.", "r²SCAN relaxation in a fixed cell, 8 runs (6 k-points, cell with vacuum): from 27 s (56 atoms, 5 steps) to 89 s (140 atoms, 5 steps) on 16 vCPUs (AMD EPYC), summing to 5.9 min.", "r²SCAN single point, 13 runs: from 9 s (28 atoms, 48 k-points) to 63 s (140 atoms, 6 k-points, cell with vacuum) on 16 vCPUs (AMD EPYC), summing to 5.7 min.", "r²SCAN single point, 2 runs: 7 s (14 atoms, 81 k-points) and 17 s (28 atoms, 30 k-points) on 4 vCPUs (AMD EPYC).", "r²SCAN single point with band energies, 4 runs (cell with vacuum): from 68 s (84 atoms, 9 k-points, bands at 17 k-points) to 2.4 min (140 atoms, 6 k-points, bands at 17 k-points) on 16 vCPUs (AMD EPYC), summing to 6.3 min.", "r²SCAN single point with band energies (14 atoms, 36 k-points, bands at 1 k-point): 6 s on 4 vCPUs (AMD EPYC).", "HSE06 single point with band energies (14 atoms, 36 k-points, bands at 2 k-points): 16 s on 16 vCPUs (AMD EPYC).", "HSE06 single point, 4 runs (cell with vacuum): from 59 s (56 atoms, 4 k-points) to 1.9 min (84 atoms, 4 k-points) on 16 vCPUs (AMD EPYC), summing to 6.0 min.", "Together these used 12 vCPU-hours.", "These runs were for 4 cuts of its faces together."]}}